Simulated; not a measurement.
{"formula": "Cr2SnTeO8", "space_group": "Cmmm", "property": "orbital make-up of the electronic states", "method": {"name": "r²SCAN+U (U = 1 eV on Cr), with Löwdin's projections of the states", "program": "our DFT code", "known_error": "In our tests on eleven compounds of Cr to Ni, VASP's U, which acts on other orbitals than our DFT code's, gave the d states 1 to 9 points more of the valence edge, in one made the lowest empty state another band's, and moved the d states' centre up by up to 0.4 eV and the anion's p down by up to 0.6 in the five where those were compared, while another choice of orbitals often changes a share by 10 to 60% of itself."}, "notes": ["Our DFT code projects the states on free atoms' orbitals, made orthogonal by Löwdin's method, and our own script averages over energy, so counts and shares are approximate.", "A shell's centre is the mean energy of the middle 80% of its filled states, over all its element's atoms, and its marks are the means around their 10% and 90% points. Its count includes its share of the bonds, so a formally empty shell has one too.", "What a shell has below the lowest energy that is counted, as in the 2s bands of N, O and F, is left out, so its count can be short.", "Energies are from the valence-band top, and states are counted down to −12 eV, or −17 for Sn 5s and Te 5s. A shell may have gaps between its marks, so its centre is a mean and needn't be a level. Weight in a distant band can pull a mark far out, and the centre too.", "The U lowers the filled states of the shell that it acts on and raises the empty ones, so these figures depend on its size.", "The shares of the highest filled and the lowest empty state are means over any states that are degenerate with them. Those within 0.3 eV can differ, since a flatter band nearby can outweigh that state.", "The rest of the states lies in shells that aren't named, such as most elements' outer s, or in no orbital, as between the atoms. Most metals' empty p shells aren't projected on, so their neighbours' counts and shares take in part of that weight.", "These states are calculated without spin–orbit coupling, which would split Sn 5p and Te 5p.", "The remaining notes are on the crystal's structure and ground state.", "In our tests on oxides, the gap in r²SCAN with a U missed measured ones by 0.5 eV on average, and was about as often too wide as too narrow.", "r²SCAN+U can choose the wrong magnetic order, or give one to a crystal that really has none."], "structure": {"cell": {"a": 6.409, "b": 6.563, "c": 6.199}, "sites": [["Cr", "4k", 0, 0, 0.2492], ["Sn", "2b", 0.5, 0, 0], ["Te", "2c", 0.5, 0, 0.5], ["O", "4g", 0.1885, 0, 0], ["O", "4h", 0.2008, 0, 0.5], ["O", "8n", 0, 0.3051, 0.2651]], "relaxed_in": "r²SCAN+U (U = 1 eV on Cr)", "starting_structure": "a calculated one from the Alexandria database"}, "values": {"filled_shells": {"Cr 3d": {"electrons_per_atom": 4.0, "centre_eV": -2.4, "lower_mark_eV": -5.5, "upper_mark_eV": -0.4}, "Sn 5s": {"electrons_per_atom": 0.6, "centre_eV": -7.61, "lower_mark_eV": -8.8, "upper_mark_eV": -4.4}, "Sn 5p": {"electrons_per_atom": 0.9, "centre_eV": -5.16, "lower_mark_eV": -7.1, "upper_mark_eV": -2.6}, "Te 5s": {"electrons_per_atom": 0.7, "centre_eV": -11.05, "lower_mark_eV": -11.2, "upper_mark_eV": -8.7}, "Te 5p": {"electrons_per_atom": 1.2, "centre_eV": -6.93, "lower_mark_eV": -7.6, "upper_mark_eV": -4.5}, "O 2p": {"electrons_per_atom": 5.0, "centre_eV": -3.78, "lower_mark_eV": -7.1, "upper_mark_eV": -1.6}}, "shares_within_0.3_eV_of_the_valence_band_top_percent": {"O 2p": 49, "Cr 3d": 47, "Sn 5p": 1, "the rest": 3}, "shares_within_0.3_eV_of_the_conduction_band_bottom_percent": {"Cr 3d": 43, "O 2p": 20, "Te 5s": 19, "Sn 5s": 2, "the rest": 16}, "shares_of_the_highest_filled_state_percent": {"O 2p": 51, "Cr 3d": 45, "the rest": 3}, "shares_of_the_lowest_empty_state_percent": {"Cr 3d": 46, "Te 5s": 18, "O 2p": 17, "Sn 5s": 3, "the rest": 17}}, "ground_state": {"method": "r²SCAN+U", "program": "our DFT code", "energy_above_hull_meV_per_atom": 44, "magnetic_order": "antiferromagnetic"}, "run_times": {"this_property": ["Our DFT code, r²SCAN+U single point with density of states (24 atoms, 96 k-points, 768-point k-mesh for the density of states, spin-polarised): 97 s on 16 vCPUs (Intel Xeon)."]}}